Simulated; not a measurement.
{"series": "O K edges: added H atoms in amorphous In–Ga oxides", "what_changes": "Ga's share of the cations, and the rate of cooling where the members' names differ in it", "about": "These values are gathered from the members' own records, and the series may have further members that aren't given here. A pair of members is compared in the methods that have both. The methods disagree on it if two put it in opposite orders, each by more than any stated margin, and it's otherwise too close to tell if one is within that margin. Signs are counted likewise. A percentage is null where the mean size is within the margin. Agreement between methods doesn't show that they're right.", "quantities": [{"quantity": "the mean over a film of the change from the perfect film in the edge of a hydroxyl's O at charge +1, in eV", "methods_and_checks": ["Plane-wave PAW DFT in VASP 6.6.1, with the potentials In_d, Ga_d_GW, Zn, O and H, at 450 eV, in a periodic amorphous cell of about 72 metal atoms, made self-consistent at the one k-point (¼, ¼, ¼). Each run begins with a rough one in PBEsol, which in a charged cell gives a BRMIX warning, as it starts from neutral atoms. Every run is a single point at a structure that r²SCAN relaxed in our DFT code, in a cell that a learned potential had quenched. A defect's structure is a minimum from a search about one site. It needn't be the lowest there, nor its charge the stable one. The cell has one defect for about 100 O, and a uniform background cancels any charge. Its O are matched to the perfect film's by the least movement, which also names any vacant site, and a distance from the defect is from the nearest of that site and its H. The O K edge is the absorption of X-rays by one O's 1s electron, in the dipole approximation, as the mean of three polarisations. The cell is made self-consistent, without spin, with a whole 1s electron or half of one taken from that O and from the cell, in the meta-GGA r²SCAN or LAK. With that density held, the empty levels are found at four special k-points. A line's energy is its level, plus the cost in total energy of the whole hole in the same functional, plus one constant for each method, which puts crystalline ZnO's highest peak at 537.6 eV, the median of seven published spectra, which span 1.1 eV. Lines are Gaussians, 1 eV wide at half height, and there are no vibrations or excitations of a second electron. Everything is for 528 to 548 eV. The edge is where the cross-section first reaches 0.25 Mb, the mean energy is weighted by it, and a peak is a maximum that stands out by 3% of the highest. An initial-state shift is the depth of r²SCAN's 1s level with no hole, less the mean in the perfect cell. For that, the levels of the half of the atoms that lie furthest from the defect are aligned with the perfect cell's. The O is the hydroxyl's, or at a vacancy the one within 4 Å whose level the vacancy changes most, up or down. It's compared with the O at the same site of the perfect film. A film's spectrum would be the mean over all its O. The initial-state shifts aren't corrected for the charged defect's periodic images or background. In, Ga and Zn count as bonded to O within 2.65, 2.35 and 2.5 Å, and to H within 2.45, 2.2 and 2.25, and H to O within 1.3. At three sites in r²SCAN with a whole hole, a 3×3×3 mesh in place of the four k-points changed the cross-section by 1% on average, and moved the edge and peaks by at most 0.1 eV, though a faint peak can come or go. No larger cell was tried, and no second code has repeated a spectrum. Six measured peaks of crystalline β-Ga₂O₃, In₂O₃ and Mg(OH)₂ were compared with our nearest ones. On the scale that we had fixed beforehand, from the highest peaks of ZnO and MgO, r²SCAN's with a whole hole were 1.0 eV off on average, or 30% of the peaks' spacing, which misses our bar of 15%. That matched different peaks of MgO, so after seeing the spectra we set the scale here on ZnO alone. On it the miss is 0.5 eV (15%) with a whole hole in either functional, which is no fresh test. Half a hole does as well on the oxides, but gives no separate first peak in the hydroxide. The heights weren't checked, and we found no measured spectrum of a film like these or of a defect. Sites with no such form, which can be most of them, give no value. Two sites that lead to one form count once, and a quantity is over those that have it in all its methods. The methods share their atoms, so they can agree on a difference that is only the sample's scatter."], "members": [{"member": "In:Ga:Zn = 1:0:0, cooled at 30 K/ps", "note": "Over 29 values, with a standard error of about 0.06. In 3, the form relaxes to another structure in HSE06. In 4, the form lies over another that a wider search found at its site. In 3, the form leaves a lasting rearrangement of the film.", "r²SCAN, whole hole": 2.1, "r²SCAN, half a hole": 2.25, "LAK, whole hole": 2.19}, {"member": "In:Ga:Zn = 3:1:0, cooled at 10 K/ps", "note": "Over 33 values, with a standard error of about 0.05. In 11, the form leaves a lasting rearrangement of the film. In 3, the form lies over another that a wider search found at its site. In 1, the form relaxes to another structure in HSE06.", "r²SCAN, whole hole": 1.93, "r²SCAN, half a hole": 2.05, "LAK, whole hole": 2.03}, {"member": "In:Ga:Zn = 2:1:0, cooled at 10 K/ps", "note": "Over 33 values, with a standard error of about 0.06. In 4, the form leaves a lasting rearrangement of the film. In 2, the form lies over another that a wider search found at its site.", "r²SCAN, whole hole": 1.76, "r²SCAN, half a hole": 1.86, "LAK, whole hole": 1.87}, {"member": "In:Ga:Zn = 1:1:0, cooled at 10 K/ps", "note": "Over 32 values, with a standard error of about 0.08. In 3, the form lies over another that a wider search found at its site. In 9, the form leaves a lasting rearrangement of the film.", "r²SCAN, whole hole": 1.85, "r²SCAN, half a hole": 1.95, "LAK, whole hole": 1.95}, {"member": "In:Ga:Zn = 1:2:0, cooled at 10 K/ps", "note": "Over 32 values, with a standard error of about 0.08. In 10, the form leaves a lasting rearrangement of the film. In 4, the form lies over another that a wider search found at its site. In 1, the form relaxes to another structure in HSE06.", "r²SCAN, whole hole": 1.74, "r²SCAN, half a hole": 1.88, "LAK, whole hole": 1.82}, {"member": "In:Ga:Zn = 1:5:0, cooled at 10 K/ps", "note": "Over 32 values, with a standard error of about 0.09. In 8, the form leaves a lasting rearrangement of the film. In 2, the form lies over another that a wider search found at its site.", "r²SCAN, whole hole": 1.72, "r²SCAN, half a hole": 1.85, "LAK, whole hole": 1.79}, {"member": "In:Ga:Zn = 0:1:0, cooled at 10 K/ps", "note": "Over 31 values, with a standard error of about 0.09. In 8, the form leaves a lasting rearrangement of the film. In 2, the form lies over another that a wider search found at its site.", "r²SCAN, whole hole": 1.72, "r²SCAN, half a hole": 1.86, "LAK, whole hole": 1.74}], "agreement": {"margin": 0.13, "all methods": {"on_each_member's_sign": {"agree": 7, "disagree": 0}, "on_each_pair's_order": {"agree": 10, "disagree": 0, "too_close_to_tell": 11}}, "r²SCAN, half a hole against r²SCAN, whole hole": {"on_each_member's_sign": {"agree": 7, "disagree": 0}, "on_each_pair's_order": {"agree": 10, "disagree": 0, "too_close_to_tell": 11}, "mean_difference": 0.126, "mean_absolute_difference_as_percent_of_the_mean_size": 6.9, "mean_absolute_difference_in_changes_between_members_as_percent_of_their_mean_size": 15.0}, "LAK, whole hole against r²SCAN, whole hole": {"on_each_member's_sign": {"agree": 7, "disagree": 0}, "on_each_pair's_order": {"agree": 10, "disagree": 0, "too_close_to_tell": 11}, "mean_difference": 0.0814, "mean_absolute_difference_as_percent_of_the_mean_size": 4.4, "mean_absolute_difference_in_changes_between_members_as_percent_of_their_mean_size": 21.0}}}, {"quantity": "the mean over a film of the change from the perfect film in the mean energy of a hydroxyl's O at charge +1, in eV", "methods_and_checks": ["Plane-wave PAW DFT in VASP 6.6.1, with the potentials In_d, Ga_d_GW, Zn, O and H, at 450 eV, in a periodic amorphous cell of about 72 metal atoms, made self-consistent at the one k-point (¼, ¼, ¼). Each run begins with a rough one in PBEsol, which in a charged cell gives a BRMIX warning, as it starts from neutral atoms. Every run is a single point at a structure that r²SCAN relaxed in our DFT code, in a cell that a learned potential had quenched. A defect's structure is a minimum from a search about one site. It needn't be the lowest there, nor its charge the stable one. The cell has one defect for about 100 O, and a uniform background cancels any charge. Its O are matched to the perfect film's by the least movement, which also names any vacant site, and a distance from the defect is from the nearest of that site and its H. The O K edge is the absorption of X-rays by one O's 1s electron, in the dipole approximation, as the mean of three polarisations. The cell is made self-consistent, without spin, with a whole 1s electron or half of one taken from that O and from the cell, in the meta-GGA r²SCAN or LAK. With that density held, the empty levels are found at four special k-points. A line's energy is its level, plus the cost in total energy of the whole hole in the same functional, plus one constant for each method, which puts crystalline ZnO's highest peak at 537.6 eV, the median of seven published spectra, which span 1.1 eV. Lines are Gaussians, 1 eV wide at half height, and there are no vibrations or excitations of a second electron. Everything is for 528 to 548 eV. The edge is where the cross-section first reaches 0.25 Mb, the mean energy is weighted by it, and a peak is a maximum that stands out by 3% of the highest. An initial-state shift is the depth of r²SCAN's 1s level with no hole, less the mean in the perfect cell. For that, the levels of the half of the atoms that lie furthest from the defect are aligned with the perfect cell's. The O is the hydroxyl's, or at a vacancy the one within 4 Å whose level the vacancy changes most, up or down. It's compared with the O at the same site of the perfect film. A film's spectrum would be the mean over all its O. The initial-state shifts aren't corrected for the charged defect's periodic images or background. In, Ga and Zn count as bonded to O within 2.65, 2.35 and 2.5 Å, and to H within 2.45, 2.2 and 2.25, and H to O within 1.3. At three sites in r²SCAN with a whole hole, a 3×3×3 mesh in place of the four k-points changed the cross-section by 1% on average, and moved the edge and peaks by at most 0.1 eV, though a faint peak can come or go. No larger cell was tried, and no second code has repeated a spectrum. Six measured peaks of crystalline β-Ga₂O₃, In₂O₃ and Mg(OH)₂ were compared with our nearest ones. On the scale that we had fixed beforehand, from the highest peaks of ZnO and MgO, r²SCAN's with a whole hole were 1.0 eV off on average, or 30% of the peaks' spacing, which misses our bar of 15%. That matched different peaks of MgO, so after seeing the spectra we set the scale here on ZnO alone. On it the miss is 0.5 eV (15%) with a whole hole in either functional, which is no fresh test. Half a hole does as well on the oxides, but gives no separate first peak in the hydroxide. The heights weren't checked, and we found no measured spectrum of a film like these or of a defect. Sites with no such form, which can be most of them, give no value. Two sites that lead to one form count once, and a quantity is over those that have it in all its methods. The methods share their atoms, so they can agree on a difference that is only the sample's scatter."], "members": [{"member": "In:Ga:Zn = 1:0:0, cooled at 30 K/ps", "note": "Over 29 values, with a standard error of about 0.05. In 3, the form relaxes to another structure in HSE06. In 4, the form lies over another that a wider search found at its site. In 3, the form leaves a lasting rearrangement of the film.", "r²SCAN, whole hole": 1.05, "r²SCAN, half a hole": 1.56, "LAK, whole hole": 1.07}, {"member": "In:Ga:Zn = 3:1:0, cooled at 10 K/ps", "note": "Over 33 values, with a standard error of about 0.04. In 11, the form leaves a lasting rearrangement of the film. In 3, the form lies over another that a wider search found at its site. In 1, the form relaxes to another structure in HSE06.", "r²SCAN, whole hole": 0.97, "r²SCAN, half a hole": 1.44, "LAK, whole hole": 0.98}, {"member": "In:Ga:Zn = 2:1:0, cooled at 10 K/ps", "note": "Over 33 values, with a standard error of about 0.05. In 4, the form leaves a lasting rearrangement of the film. In 2, the form lies over another that a wider search found at its site.", "r²SCAN, whole hole": 0.9, "r²SCAN, half a hole": 1.33, "LAK, whole hole": 0.93}, {"member": "In:Ga:Zn = 1:1:0, cooled at 10 K/ps", "note": "Over 32 values, with a standard error of about 0.04. In 3, the form lies over another that a wider search found at its site. In 9, the form leaves a lasting rearrangement of the film.", "r²SCAN, whole hole": 1.02, "r²SCAN, half a hole": 1.47, "LAK, whole hole": 1.04}, {"member": "In:Ga:Zn = 1:2:0, cooled at 10 K/ps", "note": "Over 32 values, with a standard error of about 0.04. In 10, the form leaves a lasting rearrangement of the film. In 4, the form lies over another that a wider search found at its site. In 1, the form relaxes to another structure in HSE06.", "r²SCAN, whole hole": 0.97, "r²SCAN, half a hole": 1.38, "LAK, whole hole": 0.99}, {"member": "In:Ga:Zn = 1:5:0, cooled at 10 K/ps", "note": "Over 32 values, with a standard error of about 0.04. In 8, the form leaves a lasting rearrangement of the film. In 2, the form lies over another that a wider search found at its site.", "r²SCAN, whole hole": 0.93, "r²SCAN, half a hole": 1.32, "LAK, whole hole": 0.96}, {"member": "In:Ga:Zn = 0:1:0, cooled at 10 K/ps", "note": "Over 31 values, with a standard error of about 0.05. In 8, the form leaves a lasting rearrangement of the film. In 2, the form lies over another that a wider search found at its site.", "r²SCAN, whole hole": 0.86, "r²SCAN, half a hole": 1.25, "LAK, whole hole": 0.88}], "agreement": {"margin": 0.07, "all methods": {"on_each_member's_sign": {"agree": 7, "disagree": 0}, "on_each_pair's_order": {"agree": 10, "disagree": 0, "too_close_to_tell": 11}}, "r²SCAN, half a hole against r²SCAN, whole hole": {"on_each_member's_sign": {"agree": 7, "disagree": 0}, "on_each_pair's_order": {"agree": 10, "disagree": 0, "too_close_to_tell": 11}, "mean_difference": 0.436, "mean_absolute_difference_as_percent_of_the_mean_size": 45.5, "mean_absolute_difference_in_changes_between_members_as_percent_of_their_mean_size": 65.9}, "LAK, whole hole against r²SCAN, whole hole": {"on_each_member's_sign": {"agree": 7, "disagree": 0}, "on_each_pair's_order": {"agree": 10, "disagree": 0, "too_close_to_tell": 11}, "mean_difference": 0.0214, "mean_absolute_difference_as_percent_of_the_mean_size": 2.2, "mean_absolute_difference_in_changes_between_members_as_percent_of_their_mean_size": 9.4}}}, {"quantity": "the mean over a film of the edge of a hydroxyl's O at charge +1, in eV", "methods_and_checks": ["Plane-wave PAW DFT in VASP 6.6.1, with the potentials In_d, Ga_d_GW, Zn, O and H, at 450 eV, in a periodic amorphous cell of about 72 metal atoms, made self-consistent at the one k-point (¼, ¼, ¼). Each run begins with a rough one in PBEsol, which in a charged cell gives a BRMIX warning, as it starts from neutral atoms. Every run is a single point at a structure that r²SCAN relaxed in our DFT code, in a cell that a learned potential had quenched. A defect's structure is a minimum from a search about one site. It needn't be the lowest there, nor its charge the stable one. The cell has one defect for about 100 O, and a uniform background cancels any charge. Its O are matched to the perfect film's by the least movement, which also names any vacant site, and a distance from the defect is from the nearest of that site and its H. The O K edge is the absorption of X-rays by one O's 1s electron, in the dipole approximation, as the mean of three polarisations. The cell is made self-consistent, without spin, with a whole 1s electron or half of one taken from that O and from the cell, in the meta-GGA r²SCAN or LAK. With that density held, the empty levels are found at four special k-points. A line's energy is its level, plus the cost in total energy of the whole hole in the same functional, plus one constant for each method, which puts crystalline ZnO's highest peak at 537.6 eV, the median of seven published spectra, which span 1.1 eV. Lines are Gaussians, 1 eV wide at half height, and there are no vibrations or excitations of a second electron. Everything is for 528 to 548 eV. The edge is where the cross-section first reaches 0.25 Mb, the mean energy is weighted by it, and a peak is a maximum that stands out by 3% of the highest. An initial-state shift is the depth of r²SCAN's 1s level with no hole, less the mean in the perfect cell. For that, the levels of the half of the atoms that lie furthest from the defect are aligned with the perfect cell's. The O is the hydroxyl's, or at a vacancy the one within 4 Å whose level the vacancy changes most, up or down. It's compared with the O at the same site of the perfect film. A film's spectrum would be the mean over all its O. The initial-state shifts aren't corrected for the charged defect's periodic images or background. In, Ga and Zn count as bonded to O within 2.65, 2.35 and 2.5 Å, and to H within 2.45, 2.2 and 2.25, and H to O within 1.3. At three sites in r²SCAN with a whole hole, a 3×3×3 mesh in place of the four k-points changed the cross-section by 1% on average, and moved the edge and peaks by at most 0.1 eV, though a faint peak can come or go. No larger cell was tried, and no second code has repeated a spectrum. Six measured peaks of crystalline β-Ga₂O₃, In₂O₃ and Mg(OH)₂ were compared with our nearest ones. On the scale that we had fixed beforehand, from the highest peaks of ZnO and MgO, r²SCAN's with a whole hole were 1.0 eV off on average, or 30% of the peaks' spacing, which misses our bar of 15%. That matched different peaks of MgO, so after seeing the spectra we set the scale here on ZnO alone. On it the miss is 0.5 eV (15%) with a whole hole in either functional, which is no fresh test. Half a hole does as well on the oxides, but gives no separate first peak in the hydroxide. The heights weren't checked, and we found no measured spectrum of a film like these or of a defect. Sites with no such form, which can be most of them, give no value. Two sites that lead to one form count once, and a quantity is over those that have it in all its methods. The methods share their atoms, so they can agree on a difference that is only the sample's scatter."], "members": [{"member": "In:Ga:Zn = 1:0:0, cooled at 30 K/ps", "note": "Over 29 values, with a standard error of about 0.07. In 3, the form relaxes to another structure in HSE06. In 4, the form lies over another that a wider search found at its site. In 3, the form leaves a lasting rearrangement of the film.", "r²SCAN, whole hole": 533.21, "r²SCAN, half a hole": 533.19, "LAK, whole hole": 533.27}, {"member": "In:Ga:Zn = 3:1:0, cooled at 10 K/ps", "note": "Over 33 values, with a standard error of about 0.07. In 11, the form leaves a lasting rearrangement of the film. In 3, the form lies over another that a wider search found at its site. In 1, the form relaxes to another structure in HSE06.", "r²SCAN, whole hole": 533.4, "r²SCAN, half a hole": 533.38, "LAK, whole hole": 533.47}, {"member": "In:Ga:Zn = 2:1:0, cooled at 10 K/ps", "note": "Over 33 values, with a standard error of about 0.08. In 4, the form leaves a lasting rearrangement of the film. In 2, the form lies over another that a wider search found at its site.", "r²SCAN, whole hole": 533.42, "r²SCAN, half a hole": 533.43, "LAK, whole hole": 533.49}, {"member": "In:Ga:Zn = 1:1:0, cooled at 10 K/ps", "note": "Over 32 values, with a standard error of about 0.08. In 3, the form lies over another that a wider search found at its site. In 9, the form leaves a lasting rearrangement of the film.", "r²SCAN, whole hole": 533.4, "r²SCAN, half a hole": 533.46, "LAK, whole hole": 533.45}, {"member": "In:Ga:Zn = 1:2:0, cooled at 10 K/ps", "note": "Over 32 values, with a standard error of about 0.08. In 10, the form leaves a lasting rearrangement of the film. In 4, the form lies over another that a wider search found at its site. In 1, the form relaxes to another structure in HSE06.", "r²SCAN, whole hole": 533.73, "r²SCAN, half a hole": 533.87, "LAK, whole hole": 533.78}, {"member": "In:Ga:Zn = 1:5:0, cooled at 10 K/ps", "note": "Over 32 values, with a standard error of about 0.07. In 8, the form leaves a lasting rearrangement of the film. In 2, the form lies over another that a wider search found at its site.", "r²SCAN, whole hole": 533.89, "r²SCAN, half a hole": 534.08, "LAK, whole hole": 533.93}, {"member": "In:Ga:Zn = 0:1:0, cooled at 10 K/ps", "note": "Over 31 values, with a standard error of about 0.06. In 8, the form leaves a lasting rearrangement of the film. In 2, the form lies over another that a wider search found at its site.", "r²SCAN, whole hole": 534.15, "r²SCAN, half a hole": 534.43, "LAK, whole hole": 534.14}], "agreement": {"margin": 0.12, "all methods": {"on_each_member's_sign": {"agree": 7, "disagree": 0}, "on_each_pair's_order": {"agree": 18, "disagree": 0, "too_close_to_tell": 3}}, "r²SCAN, half a hole against r²SCAN, whole hole": {"on_each_member's_sign": {"agree": 7, "disagree": 0}, "on_each_pair's_order": {"agree": 18, "disagree": 0, "too_close_to_tell": 3}, "mean_difference": 0.0914, "mean_absolute_difference_as_percent_of_the_mean_size": 0.0, "mean_absolute_difference_in_changes_between_members_as_percent_of_their_mean_size": 35.1}, "LAK, whole hole against r²SCAN, whole hole": {"on_each_member's_sign": {"agree": 7, "disagree": 0}, "on_each_pair's_order": {"agree": 18, "disagree": 0, "too_close_to_tell": 3}, "mean_difference": 0.0471, "mean_absolute_difference_as_percent_of_the_mean_size": 0.0, "mean_absolute_difference_in_changes_between_members_as_percent_of_their_mean_size": 7.5}}}, {"quantity": "the mean over a film of the mean energy of a hydroxyl's O at charge +1, in eV", "methods_and_checks": ["Plane-wave PAW DFT in VASP 6.6.1, with the potentials In_d, Ga_d_GW, Zn, O and H, at 450 eV, in a periodic amorphous cell of about 72 metal atoms, made self-consistent at the one k-point (¼, ¼, ¼). Each run begins with a rough one in PBEsol, which in a charged cell gives a BRMIX warning, as it starts from neutral atoms. Every run is a single point at a structure that r²SCAN relaxed in our DFT code, in a cell that a learned potential had quenched. A defect's structure is a minimum from a search about one site. It needn't be the lowest there, nor its charge the stable one. The cell has one defect for about 100 O, and a uniform background cancels any charge. Its O are matched to the perfect film's by the least movement, which also names any vacant site, and a distance from the defect is from the nearest of that site and its H. The O K edge is the absorption of X-rays by one O's 1s electron, in the dipole approximation, as the mean of three polarisations. The cell is made self-consistent, without spin, with a whole 1s electron or half of one taken from that O and from the cell, in the meta-GGA r²SCAN or LAK. With that density held, the empty levels are found at four special k-points. A line's energy is its level, plus the cost in total energy of the whole hole in the same functional, plus one constant for each method, which puts crystalline ZnO's highest peak at 537.6 eV, the median of seven published spectra, which span 1.1 eV. Lines are Gaussians, 1 eV wide at half height, and there are no vibrations or excitations of a second electron. Everything is for 528 to 548 eV. The edge is where the cross-section first reaches 0.25 Mb, the mean energy is weighted by it, and a peak is a maximum that stands out by 3% of the highest. An initial-state shift is the depth of r²SCAN's 1s level with no hole, less the mean in the perfect cell. For that, the levels of the half of the atoms that lie furthest from the defect are aligned with the perfect cell's. The O is the hydroxyl's, or at a vacancy the one within 4 Å whose level the vacancy changes most, up or down. It's compared with the O at the same site of the perfect film. A film's spectrum would be the mean over all its O. The initial-state shifts aren't corrected for the charged defect's periodic images or background. In, Ga and Zn count as bonded to O within 2.65, 2.35 and 2.5 Å, and to H within 2.45, 2.2 and 2.25, and H to O within 1.3. At three sites in r²SCAN with a whole hole, a 3×3×3 mesh in place of the four k-points changed the cross-section by 1% on average, and moved the edge and peaks by at most 0.1 eV, though a faint peak can come or go. No larger cell was tried, and no second code has repeated a spectrum. Six measured peaks of crystalline β-Ga₂O₃, In₂O₃ and Mg(OH)₂ were compared with our nearest ones. On the scale that we had fixed beforehand, from the highest peaks of ZnO and MgO, r²SCAN's with a whole hole were 1.0 eV off on average, or 30% of the peaks' spacing, which misses our bar of 15%. That matched different peaks of MgO, so after seeing the spectra we set the scale here on ZnO alone. On it the miss is 0.5 eV (15%) with a whole hole in either functional, which is no fresh test. Half a hole does as well on the oxides, but gives no separate first peak in the hydroxide. The heights weren't checked, and we found no measured spectrum of a film like these or of a defect. Sites with no such form, which can be most of them, give no value. Two sites that lead to one form count once, and a quantity is over those that have it in all its methods. The methods share their atoms, so they can agree on a difference that is only the sample's scatter."], "members": [{"member": "In:Ga:Zn = 1:0:0, cooled at 30 K/ps", "note": "Over 29 values, with a standard error of about 0.05. In 3, the form relaxes to another structure in HSE06. In 4, the form lies over another that a wider search found at its site. In 3, the form leaves a lasting rearrangement of the film.", "r²SCAN, whole hole": 539.17, "r²SCAN, half a hole": 539.78, "LAK, whole hole": 539.17}, {"member": "In:Ga:Zn = 3:1:0, cooled at 10 K/ps", "note": "Over 33 values, with a standard error of about 0.06. In 11, the form leaves a lasting rearrangement of the film. In 3, the form lies over another that a wider search found at its site. In 1, the form relaxes to another structure in HSE06.", "r²SCAN, whole hole": 539.3, "r²SCAN, half a hole": 539.94, "LAK, whole hole": 539.3}, {"member": "In:Ga:Zn = 2:1:0, cooled at 10 K/ps", "note": "Over 33 values, with a standard error of about 0.06. In 4, the form leaves a lasting rearrangement of the film. In 2, the form lies over another that a wider search found at its site.", "r²SCAN, whole hole": 539.43, "r²SCAN, half a hole": 540.08, "LAK, whole hole": 539.44}, {"member": "In:Ga:Zn = 1:1:0, cooled at 10 K/ps", "note": "Over 32 values, with a standard error of about 0.06. In 3, the form lies over another that a wider search found at its site. In 9, the form leaves a lasting rearrangement of the film.", "r²SCAN, whole hole": 539.52, "r²SCAN, half a hole": 540.21, "LAK, whole hole": 539.52}, {"member": "In:Ga:Zn = 1:2:0, cooled at 10 K/ps", "note": "Over 32 values, with a standard error of about 0.04. In 10, the form leaves a lasting rearrangement of the film. In 4, the form lies over another that a wider search found at its site. In 1, the form relaxes to another structure in HSE06.", "r²SCAN, whole hole": 539.56, "r²SCAN, half a hole": 540.31, "LAK, whole hole": 539.56}, {"member": "In:Ga:Zn = 1:5:0, cooled at 10 K/ps", "note": "Over 32 values, with a standard error of about 0.03. In 8, the form leaves a lasting rearrangement of the film. In 2, the form lies over another that a wider search found at its site.", "r²SCAN, whole hole": 539.66, "r²SCAN, half a hole": 540.45, "LAK, whole hole": 539.66}, {"member": "In:Ga:Zn = 0:1:0, cooled at 10 K/ps", "note": "Over 31 values, with a standard error of about 0.04. In 8, the form leaves a lasting rearrangement of the film. In 2, the form lies over another that a wider search found at its site.", "r²SCAN, whole hole": 539.7, "r²SCAN, half a hole": 540.54, "LAK, whole hole": 539.7}], "agreement": {"margin": 0.08, "all methods": {"on_each_member's_sign": {"agree": 7, "disagree": 0}, "on_each_pair's_order": {"agree": 18, "disagree": 0, "too_close_to_tell": 3}}, "r²SCAN, half a hole against r²SCAN, whole hole": {"on_each_member's_sign": {"agree": 7, "disagree": 0}, "on_each_pair's_order": {"agree": 19, "disagree": 0, "too_close_to_tell": 2}, "mean_difference": 0.71, "mean_absolute_difference_as_percent_of_the_mean_size": 0.1, "mean_absolute_difference_in_changes_between_members_as_percent_of_their_mean_size": 44.7}, "LAK, whole hole against r²SCAN, whole hole": {"on_each_member's_sign": {"agree": 7, "disagree": 0}, "on_each_pair's_order": {"agree": 18, "disagree": 0, "too_close_to_tell": 3}, "mean_difference": 0.00143, "mean_absolute_difference_as_percent_of_the_mean_size": 0.0, "mean_absolute_difference_in_changes_between_members_as_percent_of_their_mean_size": 1.2}}}]}